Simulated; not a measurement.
{"formula": "Ca2Au9Sn", "space_group": "R-3m", "property": "orbital make-up of the electronic states", "method": {"name": "r²SCAN, with Löwdin's projections of the states", "program": "our DFT code", "known_error": "In our tests on 61 crystals, our DFT code and VASP agreed within 0.05 eV on a centre and 1 point on a share nine times in ten, but another choice of orbitals often changes a share by 10 to 60% of itself, and typically moves a centre by 0.1 eV, or by 0.3 for an early metal's d and 0.7 for a metal's p."}, "notes": ["Our DFT code projects the states on free atoms' orbitals, made orthogonal by Löwdin's method, and our own script averages over energy, so counts and shares are approximate.", "A shell's centre is the mean energy of the middle 80% of its filled states, over all its element's atoms, and its marks are the means around their 10% and 90% points. Its count includes its share of the bonds, so a formally empty shell has one too.", "Energies are from the Fermi level, and states are counted down to −12 eV, or −17 for Sn 5s and Sn 5p. A shell may have gaps between its marks, so its centre is a mean and needn't be a level. Weight in a distant band can pull a mark far out, and the centre too.", "Densities of states are of both spins, and are converged to about 5%, except beside narrow peaks and in dips. Those at the Fermi level are averaged over about 0.1 eV, so beside a steep edge they take in its tail.", "The empty d shell of Ca is projected on for the shares, and not for the counts.", "The d shell of Ca is wide enough to take in part of the neighbours' states, so its weight at the Fermi level can be too high.", "These states are calculated without spin–orbit coupling, which would split Au 5d and Sn 5p."], "caution": "Some of these results are doubtful; see the notes after them.", "structure": {"cell": {"a": 5.618, "c": 27.42}, "sites": [["Ca", "6c", 0, 0, 0.364], ["Au", "3a", 0, 0, 0], ["Au", "6c", 0, 0, 0.1669], ["Au", "18h", 0.164, 0.836, 0.7475], ["Sn", "3b", 0, 0, 0.5]], "relaxed_in": "r²SCAN", "starting_structure": "a calculated one from the Alexandria database"}, "values": {"filled_shells": {"Au 5d": {"electrons_per_atom": 9.8, "centre_eV": -4.58, "lower_mark_eV": -6.3, "upper_mark_eV": -2.8}, "Sn 5s": {"electrons_per_atom": 1.9, "centre_eV": -6.47, "lower_mark_eV": -8.6, "upper_mark_eV": -2.4}, "Sn 5p": {"electrons_per_atom": 2.7, "centre_eV": -2.53, "lower_mark_eV": -6.2, "upper_mark_eV": -0.3}}, "states_at_the_fermi_level_per_eV_per_atom": 0.28, "mean_states_per_eV_per_atom_in_ranges_from_the_fermi_level": {"−1.5 to 0 eV": 0.33, "−0.3 to 0 eV": 0.29, "0 to 0.3 eV": 0.36, "0 to 1.5 eV": 0.36}, "shares_at_the_fermi_level_percent": {"Sn 5p": 23, "Au 5d": 18, "Ca 3d": 14, "Sn 5s": 1, "the rest": 44}, "states_at_the_fermi_level_per_eV_per_atom_of_its_element": {"Ca 3d": 0.23, "Au 5d": 0.068, "Sn 5s": 0.045, "Sn 5p": 0.77}}, "ground_state": {"method": "r²SCAN", "program": "our DFT code", "energy_above_hull_meV_per_atom": 101, "magnetic_order": "none"}, "notes_on_the_results": {"notes": ["Within 1.5 eV of the Fermi level the density of states, per eV and atom and averaged over about 0.1 eV, is highest (0.50) at +0.40 eV. Within 1.5 eV of the Fermi level it is lowest (0.19) at −1.10 eV.", "The rest of the states lies in shells that aren't named, such as most elements' outer s, or in no orbital, as between the atoms. At the Fermi level it is so large that the named shells are a poor description. Most metals' empty p shells aren't projected on, so their neighbours' counts and shares take in part of that weight."]}, "run_times": {"this_property": ["Our DFT code, r²SCAN single point with density of states, 2 runs (12 atoms, 8×8×8 k-mesh, 14×14×14 k-mesh for the density of states): 92 to 95 s each on 16 vCPUs (Intel Xeon).", "Of these, the runs added for the analysis of the shells (methods run: r²SCAN) used 25 vCPU-minutes.", "Of these, the runs added for the analysis of the Fermi level (methods run: r²SCAN) used 25 vCPU-minutes.", "A calculation may also rest on runs that weren't added for it."]}}